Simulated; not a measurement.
{"step": "Al(CH3CH(CH2)CH3)I* → AlI* + CH3CH(CH2)CH3*", "abbreviations": {"CH3CH(CH2)CH3": "isobutyl, C4H9"}, "face": "η₂-CuAl(001)", "about": "Part of a network of reactions for the thermal atomic layer deposition of CuAl on itself. The slab was cut from the crystal at rev-vdW-DF2's lattice (a = 12.064, b = 4.085, c = 6.914 Å), and is 11.3 Å thick, with its lowest 70% of atoms held and Al and Cu outermost. That cell is monoclinic, with β = 124.9°. In rev-vdW-DF2 it had the lowest surface energy of 43 endings of 6 low-index faces that aren't polar, each in its smallest cell, at chemical potentials midway between those of the film's equilibria with its two neighbouring solids. In rev-vdW-DF2's tests of this slab with Cl, CO and an adatom, a finer k-mesh than the energies' moved an energy of adsorption by up to 0.02 eV (1.6%), a wider cell (where the site was the same) by 0.01 eV (1.1%), and more held layers by 0.05 eV (3.6%), where the percentages are of those energies' mean size. The film is taken to be this form of the crystal, though it may grow in another, or be amorphous.", "method": "Plane-wave PAW DFT in our DFT code. rev-vdW-DF2 made the structures and vibrations, from starts that learned potentials proposed, and r²SCAN+rVV10, optB88-vdW and RPBE are single points on those structures. optB88-vdW is close kin to rev-vdW-DF2, so their agreement shows little, and RPBE has no dispersion, so it binds large fragments too weakly. A star marks what is adsorbed. Each fragment is alone in its cell on a clean face, where a film that grows is crowded and rough. Energies are electronic, with no zero-point energy unless they say so. The slab is Al60Cu55, with its lowest 80 atoms held, in a cell of 1.23 nm² by 30 Å, with a dipole correction. Its k-mesh is 2×2 shifted for structures and 3×3 shifted for energies, which are extrapolated from a Gaussian smearing of 0.2 eV. Each energy had a search for lower electronic states. rev-vdW-DF2's also tested for a magnet, and the other methods have spin only where it found one. Wavenumbers are with the slab held still, so by the reduced mass the stretch of a bond to one of its atoms is too low, by up to about half where that atom is much the lighter. Reactants and products are each at their lowest found, and apart, from runs that aren't among those timed here. Atoms count as bonded within 1.22 times the sum of their covalent radii plus 0.1 Å, and hollows of different stacking aren't told apart.", "search": "The learned potential PET-MAD began 18 scans and 40 guesses with the bonds half made, and refined the lowest, which it also tried at 24 other places. Another learned potential climbed from 32 copies of the lowest tops. DFT tried 3 of the lowest paths, and a lower one may exist. Moves between sites and conformers are taken to be faster than the step. One calculator jumped between all these structures, which is the likely cause of any warning on its trajectory's energy.", "known_errors": ["Against 15 barriers of small molecules on Ru, Rh, Ir and NiAl, derived from measurements (three are those of functionals that match molecular beams, one of them RPBE), the mean absolute error was 0.41 eV (46% of the mean size) in rev-vdW-DF2, 0.50 (55%) in r²SCAN+rVV10, 0.35 (39%) in optB88-vdW and 0.16 (18%) in RPBE. On average rev-vdW-DF2 put the 7 from the gas 0.56 eV (77%) too low, the 5 splittings on the surface 0.29 eV (31%) too low and the 3 recombinations 0.28 eV (22%) too high. In rev-vdW-DF2, 29 differences between them of over 0.2 eV (0.87 on average) were 58% off, and 86% had the right sign. So rev-vdW-DF2 missed our pass mark (0.2 eV and 25%, with differences under 50% off and 85% right in sign). RPBE met it. Trends between faces are barely tested. No measured case had a halogen, a precursor or a large ligand, or was on Mo or a silicide.", "In all 26 whole reactions that were checked against tabulated enthalpies (of metal halides, carbonyls and RuO₄), all four methods put the way from the gaseous precursor to the film too far uphill, by a mean 1.6 to 1.9 eV a molecule (47% to 57% of the mean size). Their spread doesn't show this error, and how it's shared among the steps is unknown.", "A random 162 steps were searched again on PET-MAD alone, about three times as hard and from another seed. In rev-vdW-DF2 its top was over 0.1 eV lower (about 14% of a typical barrier) in 24, and that much higher in 11. Only 10 of the lower ones were converged saddles that lead to the products, and those were at most 0.5 eV lower.", "As a test of the program alone, VASP made r²SCAN+rVV10 single points on the same structures for 1099 steps of smaller fragments without spin. Its barriers differed from our DFT code's by a mean 0.004 eV (0.6% of their mean size), and by at most 0.03."], "outcome": "The top is a saddle that was converged on DFT's forces, with a negative curvature along its mode. DFT relaxations from its two sides gave the structures before and after it. Those could stop at 0.05 eV/Å, so either may be a shelf and no true minimum.", "top_above_the_reactants_eV": {"rev-vdW-DF2": 0.61, "r²SCAN+rVV10": 0.65, "optB88-vdW": 0.61, "RPBE": 0.73, "range": "0.12 eV, 18% of their mean size (0.04 eV without RPBE)"}, "reaction_energy_eV": {"rev-vdW-DF2": -0.17, "r²SCAN+rVV10": -0.08, "optB88-vdW": -0.19, "RPBE": -0.02, "range": "0.17 eV, 148% of their mean size (0.11 eV without RPBE)", "signs": "too near zero to tell"}, "rates": {"about": "By transition-state theory, at kT/h over the highest in free energy of the top and the two sides, with no tunnelling, diffusion or count of equivalent paths. Where two fragments meet, a constant is per site, and is to be multiplied by both coverages. The adsorbate's atoms vibrate harmonically on a rigid slab, with imaginary modes and those under 50 cm⁻¹ raised to that, which understates the entropy of what is loosely bound.", "°C": [200, 300, 400], "forward": {"rev-vdW-DF2_zero_point_change_to_the_top_eV": -0.04, "rev-vdW-DF2_prefactor_over_the_top_at_300_°C_per_s": "1.7e+12", "log10_rate_constant_per_s": {"rev-vdW-DF2": [6.1, 7.2, 8.0], "r²SCAN+rVV10": [5.8, 6.9, 7.7], "optB88-vdW": [6.2, 7.3, 8.0], "RPBE": [4.9, 6.2, 7.1], "range": [1.3, 1.1, 0.9], "range_without_RPBE": [0.4, 0.4, 0.3]}}, "backward": {"rev-vdW-DF2_zero_point_change_to_the_top_eV": -0.02, "rev-vdW-DF2_prefactor_over_the_top_at_300_°C_per_s": "3.0e+12", "log10_rate_constant_per_s": {"rev-vdW-DF2": [4.3, 5.7, 6.7], "r²SCAN+rVV10": [4.9, 6.3, 7.2], "optB88-vdW": [4.2, 5.7, 6.7], "RPBE": [4.7, 6.0, 7.0], "range": [0.7, 0.6, 0.5], "range_without_RPBE": [0.7, 0.6, 0.5]}}}, "in_rev-vdW-DF2": {"apart": {"Al(CH3CH(CH2)CH3)I*": "Al to 2 Al and 1 Cu; I to 1 Al", "AlI*": "Al to 3 Al and 2 Cu; I to 1 Al", "CH3CH(CH2)CH3*": "C to 1 Al"}, "along_the_path": {"before": {"eV_against_the_top_on_the_structures_mesh": -0.65, "parting_Al1–C2_Å": 2.02, "bonded": "Al to 3 Al and 2 Cu; I to 1 Al"}, "top": {"eV_against_the_top_on_the_structures_mesh": 0.0, "parting_Al1–C2_Å": 3.48, "bonded": "Al to 2 Al and 2 Cu; C to 1 Al"}, "after": {"eV_against_the_top_on_the_structures_mesh": -0.58, "parting_Al1–C2_Å": 4.45, "bonded": "Al to 3 Al and 1 Cu; C to 1 Al"}}, "at_the_top": {"bonds_to_the_slab_Å": {"Al1–Al(s)": [2.46, 2.63], "Al1–Cu(s)": [2.78, 2.84], "C2–Al(s)": [2.03]}, "own_bonds_Å": {"C2–C5": 1.53, "C5–C7": 1.53, "C5–C11": 1.53, "Al1–I15": 2.54}, "bader_charge_e": -0.97, "bader_charges_e": {"Al1": 0.49, "C2": -0.63, "C5": 0.08, "C7": 0.02, "C11": 0.02, "I15": -0.69}, "work_function_eV": {"clean": 4.09, "with_it": 4.4}, "d_band_centre_of_the_bonded_atoms_when_clean_eV": -3.82, "largest_move_of_a_slab_atom_Å": 0.58, "wavenumbers_cm-1": "50i 15 23 49 68 71 84 99 150 215 241 244 311 357 370 397 545 575 802 875 940 943 1001 1029 1107 1152 1160 1222 1251 1341 1358 1372 1426 1428 1442 1448 2465 2874 2913 2928 2937 2975 2992 2994 2998", "structure_Å": "Al1 0.00 0.00 1.35; C2 -2.38 2.35 2.30; H3 -1.94 3.21 2.84; H4 -1.79 1.47 2.61; C5 -3.84 2.16 2.71; H6 -4.45 1.92 1.78; C7 -4.05 0.97 3.64; H8 -3.52 1.13 4.59; H9 -5.12 0.82 3.87; H10 -3.67 0.04 3.19; C11 -4.47 3.44 3.26; H12 -5.55 3.32 3.42; H13 -4.31 4.29 2.58; H14 -4.01 3.70 4.22; I15 1.33 -0.07 3.52; Cu(s) -0.56 1.14 -1.19; Cu(s) 0.46 -1.28 -1.08; Al(s) 1.81 0.88 -0.34; Al(s) -1.91 -1.02 0.18; Al(s) -1.99 2.72 0.34"}}, "run_times": ["a search for a fragment's poses with the learned potential PET-MAD (130 atoms): 1,300 s on 16 vCPUs (Intel Xeon).", "a search for a step's saddles with the learned potential PET-MAD (130 atoms): 2,696 s on 16 vCPUs (Intel Xeon).", "rev-vdW-DF2 search for a saddle and its ends in our DFT code, with the learned potential PET-MAD choosing the steps, 2 runs (130 atoms): 940 to 1,225 s each on 16 vCPUs (AMD EPYC).", "rev-vdW-DF2 relaxation of a slab in our DFT code (115 atoms): 109 s on 16 vCPUs (Intel Xeon).", "rev-vdW-DF2 single point on a slab in our DFT code, with a search for lower electronic states, 3 runs (115 to 130 atoms): 36 to 976 s each on 16 vCPUs (AMD EPYC, Intel Xeon).", "r²SCAN+rVV10 single point on a slab in our DFT code, with a search for lower electronic states, 2 runs (115 to 130 atoms): 228 to 671 s each on 16 vCPUs (AMD EPYC, Intel Xeon).", "optB88-vdW single point on a slab in our DFT code, with a search for lower electronic states, 2 runs (115 to 130 atoms): 135 to 171 s each on 16 vCPUs (Intel Xeon).", "RPBE single point on a slab in our DFT code, with a search for lower electronic states, 2 runs (115 to 130 atoms): 57 to 85 s each on 16 vCPUs (AMD EPYC).", "searches for saddles and their ends with a learned potential, and not DFT (130 atoms): 41 s on one shared H100.", "rev-vdW-DF2 force constants of an adsorbate by finite differences in our DFT code, 3 runs (130 atoms): 650 to 784 s each on 16 vCPUs (AMD EPYC)."]}